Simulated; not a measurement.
{"formula": "CoP4O11", "space_group": "P-1", "property": "magnetic ground state among collinear orders", "method": {"name": "r²SCAN+U (U = 2.3 eV on Co)", "program": "dft", "known_error": "On oxides and halides with a U in our tests, it told rightly whether a magnet has a net moment or is an antiferromagnet in 158 of 184, missed measured ordered moments by 0.3 μB on average, and gave an order to 10 of 11 that really have none. Its competing phases and elements may have used any of our builds. Put on one zero, their energies agreed within 0.13 meV per atom in nine of ten, but about one magnetic run in fifty ended in another state."}, "notes": ["The moments are spins alone, and a site's is that within a sphere whose radius is about 0.4 of its atom's shortest bond.", "A label such as Co1 counts that element's sites, in the structure's order.", "This is the lowest state found from 36 collinear starts.", "In our tests on oxides, the gap in r²SCAN with a U missed measured ones by 0.5 eV on average, and was about as often too wide as too narrow."], "caution": "Some of these results are doubtful; see the notes after them.", "values": {"magnetic_order": "ferromagnetic", "kind_of_order_is_decided_in_this_method": false, "net_moment_μB_per_formula_unit": 3.0, "magnetisation_T": 0.18, "site_moments_μB": {"Co1": 2.65, "Co2": 2.63}}, "structure": {"cell": {"a": 9.145, "b": 9.193, "c": 10.672, "alpha": 109.17, "beta": 108.31, "gamma": 90.44}, "sites": [["Co", "2i", 0.2267, 0.2722, 0.0015], ["Co", "2i", 0.2566, 0.7803, 0.5195], ["P", "2i", 0.0887, 0.4491, 0.2546], ["P", "2i", 0.0953, 0.9038, 0.2589], ["P", "2i", 0.0947, 0.2294, 0.4131], ["P", "2i", 0.2399, 0.5749, 0.8885], ["P", "2i", 0.2608, 0.9162, 0.0555], ["P", "2i", 0.4147, 0.1072, 0.7857], ["P", "2i", 0.4338, 0.2467, 0.5731], ["P", "2i", 0.4437, 0.587, 0.7279], ["O", "2i", 0.0307, 0.7572, 0.5289], ["O", "2i", 0.0564, 0.1931, 0.8061], ["O", "2i", 0.0762, 0.0858, 0.2774], ["O", "2i", 0.0899, 0.5242, 0.7541], ["O", "2i", 0.0793, 0.3347, 0.1162], ["O", "2i", 0.1351, 0.369, 0.3738], ["O", "2i", 0.1808, 0.8607, 0.1427], ["O", "2i", 0.1878, 0.5993, 0.3213], ["O", "2i", 0.1921, 0.0337, -0.001], ["O", "2i", 0.208, 0.9103, 0.395], ["O", "2i", 0.2426, 0.5128, 0.9989], ["O", "2i", 0.2509, 0.2278, 0.5315], ["O", "2i", 0.2613, 0.7591, 0.9351], ["O", "2i", 0.2926, 0.978, 0.6911], ["O", "2i", 0.3161, 0.6389, 0.6342], ["O", "2i", 0.3729, 0.5261, 0.8265], ["O", "2i", 0.3894, 0.2349, 0.9013], ["O", "2i", 0.4068, 0.3152, 0.1865], ["O", "2i", 0.4346, 0.9693, 0.1489], ["O", "2i", 0.4842, 0.4249, 0.6367], ["O", "2i", 0.4868, 0.1861, 0.6983], ["O", "2i", 0.5032, 0.8246, 0.54]], "relaxed_in": "r²SCAN+U (U = 2.3 eV on Co)", "starting_structure": "a calculated one from the Alexandria database"}, "ground_state": {"method": "r²SCAN+U", "program": "dft", "energy_above_hull_meV_per_atom": 0}, "notes_on_the_results": {"notes": ["The lowest orders that were compared lie within 1 meV per magnetic atom of each other, so in this method the crystal would order only below about 10 K, if at all, unless other pairs of spins couple more strongly.", "The magnetic order is undecided, since the lowest states are too close to rank with confidence. One of them has opposed spins and no net moment, and the values are for another.", "The electrons with a U may settle in several states, and this is the lowest that a search found in this cell."]}}